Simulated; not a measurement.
{"formula": "NbS2", "space_group": "P6_3/mmc", "property": "electric field gradients and quadrupole couplings", "method": {"name": "r²SCAN+rVV10", "program": "dft", "known_error": "In our tests on 74 crystals, 83 quadrupole couplings of various elements lay typically 10% from the measured ones, and within 25% four times in five, though small ones can be far off."}, "notes": ["The gradients are for atoms at rest. Vzz is the tensor's principal value of largest size. A coupling is the size of eQVzz/h, for the isotope's tabulated quadrupole moment Q (Stone, IAEA, INDC(NDS)-0833, 2021).", "The remaining notes are on the crystal's structure and ground state.", "A crystal with this formula and space group has been made, but this one began from another, predicted structure, and needn't have the same arrangement of atoms."], "caution": "Some of these results are doubtful; see the notes after them.", "structure": {"cell": {"a": 3.374, "c": 12.941}, "sites": [["Nb", "2a", 0, 0, 0], ["S", "4f", "1/3", "2/3", 0.118]], "relaxed_in": "r²SCAN+rVV10", "starting_structure": "a calculated one from the Alexandria database"}, "values": {"sites": {"Nb": {"Vzz_1e21_V_per_m2": -6.88, "asymmetry": 0.0, "Vzz_axis": "along c", "isotope": "93Nb", "quadrupole_coupling_size_MHz": 53.2, "highest_NQR_line_MHz": 8.87}, "S": {"Vzz_1e21_V_per_m2": -1.57, "asymmetry": 0.0, "isotope": "33S", "quadrupole_coupling_size_MHz": 2.64, "highest_NQR_line_MHz": 1.32}}}, "ground_state": {"method": "r²SCAN+rVV10", "program": "dft", "energy_above_hull_meV_per_atom": 72, "magnetic_order": "none"}, "notes_on_the_results": {"notes": ["By Löwdin's projections, Nb's d orbitals hold 3.98 electrons, and dxy + dx²−y² − (dxz + dyz)/2 − dz² is −0.11, with z along the axis of Vzz. These counts move charge from anions to cations, so they compare only between sites with like neighbours, and to about 0.03 electron. A positive imbalance makes Vzz more positive, but uneven p orbitals, which aren't counted, often outweigh it.", "At S, a coarser mesh of k-points may change the gradient by up to a quarter, or by 0.04 × 10²¹ V/m² where it is small.", "The remaining notes are on the crystal's structure and ground state.", "The crystal lies 72 meV per atom above another structure of this formula, one from the Materials Project in space group P6_3/mmc too but with its atoms arranged differently."]}, "run_times": {"this_property": ["r²SCAN+rVV10 single point with electric field gradients (6 atoms, 4,032 k-points): 9 s on 16 vCPUs (Intel Xeon).", "r²SCAN+rVV10 single point with electric field gradients (6 atoms, 1,805 k-points): 15 s on 4 vCPUs (Intel Xeon).", "r²SCAN+rVV10 single point (6 atoms, 900 k-points): 19 s on 4 vCPUs (Intel Xeon).", "Together these used 4.7 vCPU-minutes."]}}